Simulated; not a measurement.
{"formula": "Tl3NpF7", "space_group": "Cm", "property": "relaxed structure and formation energy", "method": {"name": "r²SCAN+U (U = 1 eV on Np)", "program": "dft", "known_error": "On 18 oxides and halides of Np and Pu in our tests, each left out of the fit of its elements' energies, it missed measured formation enthalpies by 0.04 eV per atom on average, but, partly against estimated enthalpies, it put some halides 0.05 to 0.27 too low."}, "notes": ["A learned potential took the relaxation's first steps, and DFT finished it. No distortion of lower symmetry was looked for, except any that an order of spins or orbitals brings, so the crystal may be unstable against one.", "The values with spin–orbit coupling rest on a further run, with no atom moved and the spins started along c. All the others leave it out.", "The hull is built from a list of measured and predicted phases of these elements, in the same method. Most of those were relaxed by a learned potential and then loosely by DFT, which in a few left the potential's cell as it was.", "The energies of the metals with a U, and of O₂, F₂ and Cl₂, each have a shift that is fitted to measured formation enthalpies.", "In our tests on halides, partly against estimated enthalpies, the method favoured trivalent Np too much, by up to 0.25 eV per atom, which bears on the energy above the hull.", "A label such as Tl1 counts that element's sites, in the structure's order.", "The formation energy is relative to hcp Tl, Np's fitted energy and F₂'s fitted energy.", "Our list of phases has no other structure of this formula, so none was compared.", "The moments on neptunium are the spins alone, without the orbital moment, which opposes the spin and is usually as large or larger. The real moments on neptunium, and their order, may be quite different, or they may vanish.", "Neptunium has no stable isotope, so this crystal is radioactive.", "The formation energy isn't corrected for spin–orbit coupling.", "In our tests on NpO₂ and PuO₂, the gap in r²SCAN+U was 0.9 to 1.4 eV too narrow (against the measured gaps in McCleskey et al., J. Appl. Phys. 113, 013515, 2013).", "With spin–orbit coupling a gap in r²SCAN+U is usually too narrow, so it needn't be nearer the real one than the gap without.", "r²SCAN+U can choose the wrong magnetic order, or give one to a crystal that really has none."], "caution": "Some of these results are doubtful; see the notes after them.", "values": {"formation_energy_eV_per_atom": -2.869, "energy_above_hull_meV_per_atom": 3, "band_gap_eV": 2.6, "gap_is_direct": false, "least_direct_gap_eV": 2.62, "density_g_per_cm3": 7.29, "volume_Å3_per_atom": 20.35, "magnetic_order": "ferromagnetic", "kind_of_order_is_decided_in_this_method": false, "net_moment_μB_per_formula_unit": 3.0, "band_gap_with_spin_orbit_eV": 2.49, "dimensions_of_bonding": 3, "is_polar": true, "nearest_neighbours_Å": {"Np–F": 2.18, "Tl–F": 2.51}, "neighbours": {"Tl1": "7 F at 2.51 to 3.00 Å", "Tl2": "7 F at 2.71 to 3.05 Å", "Np": "7 F at 2.18 to 2.34 Å", "F1, F2, F3 and F4": "1 Np at 2.22 to 2.34 Å and 3 Tl at 2.51 to 3.00 Å", "F5": "1 Np at 2.18 Å and 3 Tl (1 at 2.90, 1 at 2.99 and 1 at 3.05 Å)"}, "shortest_distances_of_other_pairs_Å": {"Tl–Tl": 3.93}, "lowest_mixture_of_other_formulas": [{"formula": "Tl2NpF6", "space_group": "Cmcm", "share_of_atoms": 0.818, "formation_energy_eV_per_atom": -3.09, "structure_is_from": "the Materials Project"}, {"formula": "TlF", "space_group": "Pbcm", "share_of_atoms": 0.182, "formation_energy_eV_per_atom": -1.893, "structure_is_from": "the Materials Project"}], "energy_above_that_mixture_meV_per_atom": 3}, "structure": {"cell": {"a": 8.567, "b": 8.425, "c": 7.056, "beta": 118.47}, "sites": [["Tl", "2a", 0, 0, 0], ["Tl", "4b", -0.005, 0.2456, 0.524], ["Np", "2a", 0.5433, 0, 0.0601], ["F", "2a", 0.3977, 0, 0.2495], ["F", "2a", 0.6345, 0, 0.8127], ["F", "2a", 0.8545, 0, 0.2354], ["F", "4b", 0.1383, 0.2755, 0.2572], ["F", "4b", 0.3585, 0.1755, 0.8408]], "relaxed_in": "r²SCAN+U (U = 1 eV on Np)", "before_relaxation": {"source": "a calculated one from the Alexandria database", "space_group": "Cm", "cell": {"a": 8.946, "b": 8.666, "c": 7.289, "beta": 121.52}, "sites": [["Tl", "2a", 0, 0, 0], ["Tl", "4b", 0.0025, 0.2534, 0.4985], ["Np", "2a", 0.5482, 0, 0.0372], ["F", "2a", 0.3957, 0, 0.1991], ["F", "2a", 0.6441, 0, 0.8092], ["F", "2a", 0.8622, 0, 0.2386], ["F", "4b", 0.1438, 0.2825, 0.2393], ["F", "4b", 0.3694, 0.1724, 0.8077]]}}, "notes_on_the_results": {"notes": ["The lowest orders that were compared lie within 1 meV per magnetic atom of each other, so in this method the crystal would order only below about 10 K, if at all, unless other pairs of spins couple more strongly.", "Through its 7 F, each Tl shares edges with 6 Tl and 3 Np, and corners with 2 Tl and 1 Np. Through its 7 F, Np shares edges with 9 Tl, and corners with 3 Tl.", "The relaxed crystal is itself among the listed phases, one from Alexandria.", "The magnetic order is undecided, since the lowest states are too close to rank with confidence.", "The gap depends on the order: in r²SCAN+U and on the same k-points, another state, with opposed spins and no net moment, has a gap that is 0.09 eV wider.", "Occupations of the f shells' natural orbitals, out of 1 for each spin, with U = 1 eV on Np: Np, majority 1.00 × 2, 0.99, 0.11, 0.09 × 2, 0.02 and minority 0.09, 0.07 × 2, 0.03 × 3, 0.02. These 5f orbitals are found without spin–orbit coupling, which would mix them, so the real states are combinations of them.", "The electrons with a U may settle in several states, and this is the lowest that a search found in this cell.", "The band gap is indirect, from the zone-boundary point k = (0.5, 0.5, 0) to a point near k = (0.51, 0.02, −0.47). Both edges of the gap belong to the majority spin. The least direct gap within one spin lies at the zone-boundary point k = (0.5, 0.5, 0). Here k is in the reciprocal axes of the conventional cell."]}, "run_times": {"relaxation_and_ground_state": ["The learned potential PET-OMat, first guess at the structure, which DFT may not use (11 atoms): 20 s on 4 vCPUs (Intel Xeon).", "r²SCAN+U single point, 12 runs: from 11 s (11 atoms, 3×3×3 k-mesh, spin-polarised, light settings) to 3.5 min (22 atoms, 24 k-points, spin-polarised, light settings) on 4 vCPUs, summing to 11 min.", "r²SCAN+U single point, 2 runs (22 atoms, 24 k-points, spin-polarised, light settings): 31 to 45 s each on 16 vCPUs (Intel Xeon).", "r²SCAN+U search for the lowest filling of the orbitals, 2 runs (11 atoms, 12 k-points, spin-polarised, light settings): 13 to 42 s each on 4 vCPUs (AMD EPYC).", "r²SCAN+U relaxation, 4 runs (spin-polarised): from 96 s (11 atoms, 180 k-points, 2 steps) to 4.8 min (22 atoms, 90 k-points, 2 steps) on 16 vCPUs (Intel Xeon), summing to 12 min.", "r²SCAN+U single point with band energies, 3 runs (11 atoms, 180 k-points, spin-polarised): from 64 s (bands at 47 k-points) to 85 s (bands at 110 k-points) on 16 vCPUs (Intel Xeon), summing to 3.8 min.", "r²SCAN+U single point with band energies (11 atoms, 32 k-points, bands at 18 k-points, spin-polarised): 34 s on 4 vCPUs (AMD EPYC).", "r²SCAN+U+SOC single point with band energies, 2 runs (11 atoms, 32 k-points): 73 s (bands at 18 k-points) and 4.2 min (with a search for the band edges over many further k-points) on 16 vCPUs (Intel Xeon).", "Together these used 6.8 vCPU-hours."]}}